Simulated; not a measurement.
{"formula": "YMgNi2In4", "space_group": "Amm2", "property": "optical response and colour of a metal", "method": {"name": "r²SCAN", "program": "dft", "known_error": "In our tests on 21 metals, its reflectance near 633 nm missed the measured one by 4 percentage points in the median, but by 19 to 28 in copper, TiN and AuAl₂, and in an earlier test by 38 in VN."}, "notes": ["The spectrum is that of independent particles, without local fields or spin–orbit coupling. The free electrons' damping isn't calculated, but taken as 0.1 eV. The transitions between bands are smeared by 0.1 eV, and their lifetimes, which would smooth peaks and dips, are left out.", "A reflectance is a flat surface's at normal incidence, and the colour is that of its mirror reflection in daylight. They and ε are means over polarisations. The film is free-standing and has that mean ε, and the sunlight is AM1.5G. The sphere is far smaller than the wavelength, and a value for a range is a mean over photon energy. The dip is the lowest clear local minimum from 390 to 750 nm, and its place is only rough.", "The lowest plasmon is taken as the first energy at which ε₁ rises through zero with an ε₂ under 2, or under 5 if that zero is sharp. The strongest peak of energy loss can lie far higher. Over 8 eV ε₁ often grazes zero, so the plasmon can be many eV wide, and another zero could have counted. Its energy hasn't been tested against measurement."], "structure": {"cell": {"a": 7.396, "b": 4.248, "c": 10.134}, "sites": [["Y", "2a", 0, 0, 0], ["Mg", "2b", 0.5, 0, 0.1261], ["Ni", "2a", 0, 0, 0.2801], ["Ni", "2b", 0.5, 0, 0.8536], ["In", "4c", 0.2063, 0, 0.7078], ["In", "4c", 0.3041, 0, 0.4171]], "relaxed_in": "r²SCAN", "starting_structure": "a calculated one from the Open Quantum Materials Database"}, "values": {"unscreened_plasma_energy_of_free_electrons_eV": 4.24, "least_unscreened_plasma_energy_over_polarisations_eV": 3.68, "polarisation_of_plasmon_and_onset": "along b", "lowest_plasmon_eV": 12.56, "interband_onset_eV": null, "reflectance_percent": {"450 nm": 55, "550 nm": 55, "633 nm": 53, "650 nm": 53}, "permittivity_at_633_nm": {"ε1": 1.3, "ε2": 21}, "dip_in_reflectance": {"wavelength_nm": 670, "reflectance_percent": 52}, "interband_ε2": {"0.5 eV": 70, "0.75 eV": 44, "1 eV": 40, "1.25 eV": 23, "1.5 eV": 20, "2 eV": 21, "3 eV": 16, "5 eV": 7.5}, "colour_CIELAB": {"L*": 79, "a*": -1, "b*": 0, "C*": 1}, "sunlight_absorbed_by_an_opaque_piece_percent": 40, "daylight_through_a_10_nm_film_percent": 21, "width_of_hyperbolic_range_eV": 0.0, "absorption_of_a_small_sphere_in_water_um2_per_um3": {"400 to 700 nm": 14, "700 to 1350 nm": 6.0}, "mean_interband_ε2_from_800_to_2500_nm": 36}, "ground_state": {"method": "r²SCAN", "program": "dft", "energy_above_hull_meV_per_atom": 14, "magnetic_order": "none"}, "notes_on_the_results": {"notes": ["The free electrons' plasma energy is 4.24 eV (3.7 along a, 4.8 along b and 4.2 along c). The plasmon is given for light polarised along b, where the crystal conducts best. That polarisation's ε₁ first rises through zero at 1.79 eV, but with an ε₂ of 16 that is too damped to count as a plasmon. The lowest zero that is sharp, or has little loss, is the plasmon at 12.56 eV.", "For light polarised along b, the ε₂ of the transitions between bands is already over 1 at 0.3 eV, the lowest energy that is looked at, so no onset is given. A clear window, in which it stays under 1 just above the plasmon, is looked for only where the plasmon lies under 5 eV.", "At 633 nm, by axis, ε is 5.6 + 20i along a, 2.1 + 16i along b and −3.7 + 27i along c. Depending on the polarisation, it reflects 50% along a, 48% along b and 61% along c, a contrast of 13 points.", "The absorption of a small sphere of it in water has no strong, clear peak between 0.5 and 5 eV, but rises to 70 μm² per μm³ by 5 eV. The sphere's plasmon needs ε₁ near −3.5 and a small ε₂.", "From 1.41 eV to 2.75 eV, ε₁ is negative for one polarisation and positive for another, and that is the widest of several such stretches. But to count as hyperbolic it has to be larger in size than ε₂ in both, and no such range is 0.05 eV wide. Within that stretch it comes nearest at 2.18 eV, where ε is 0.40 + 22i along a, 3.6 + 18i along b and −4.7 + 23i along c."]}, "run_times": {"this_property": ["r²SCAN single point with independent-particle optics (8 atoms, 400 k-points, 200-point k-mesh for the optics, 118 bands, k·p interpolation between the k-points): 1.9 min on 4 vCPUs (AMD EPYC)."]}}